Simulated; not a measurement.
{"formula": "NbV5Ga6", "space_group": "P2/m", "property": "relaxed structure and formation energy", "method": {"name": "r²SCAN", "program": "dft", "known_error": "On magnetic metals in our tests, it missed measured formation enthalpies by 0.08 eV per atom and volumes by 2% on average. Its competing phases and elements may have used any of our builds. Put on one zero, their energies agreed within 0.13 meV per atom in nine of ten, but about one magnetic run in fifty ended in another state."}, "notes": ["A learned potential took the relaxation's first steps, and DFT finished it. No distortion of lower symmetry was looked for, except any that an order of spins or orbitals brings, so the crystal may be unstable against one.", "The hull is built from a list of measured and predicted phases of these elements, in the same method. Most of those were relaxed by a learned potential and then loosely by DFT, which in a few left the potential's cell as it was.", "In our tests the cohesive energies of 22 transition metals missed by 0.4 eV per atom on average, and a compound carries its elements' errors in proportion.", "The states at the Fermi level are averaged over about 0.1 eV.", "A label such as V1 counts that element's sites, in the structure's order.", "The formation energy is relative to bcc Nb, bcc V and α-Ga.", "Our list of phases has no other structure of this formula, so none was compared.", "r²SCAN can give a metal moments that are too large, or that the real one lacks, and can choose the wrong order.", "r²SCAN's large moments on V made several metals' volumes over 5% too large in our tests."], "structure": {"cell": {"a": 4.783, "b": 5.486, "c": 6.733, "beta": 90.54}, "sites": [["Nb", "1a", 0, 0, 0], ["V", "1b", 0, 0.5, 0], ["V", "2m", 0.3397, 0, 0.333], ["V", "2n", 0.3244, 0.5, 0.3296], ["Ga", "2j", 0.5, 0.2569, 0], ["Ga", "4o", 0.171, 0.2527, 0.662]], "relaxed_in": "r²SCAN", "before_relaxation": {"source": "a calculated one from the Alexandria database", "space_group": "P2/m", "cell": {"a": 4.836, "b": 5.376, "c": 6.703, "beta": 93.08}, "sites": [["Nb", "1a", 0, 0, 0], ["V", "1b", 0, 0.5, 0], ["V", "2m", 0.3425, 0, 0.3362], ["V", "2n", 0.3298, 0.5, 0.3326], ["Ga", "2j", 0.5, 0.257, 0], ["Ga", "4o", 0.1682, 0.253, 0.662]]}}, "values": {"formation_energy_eV_per_atom": -0.28, "energy_above_hull_meV_per_atom": 42, "cohesive_energy_eV_per_atom": 4.18, "band_gap_eV": 0.0, "states_at_fermi_level_per_eV_per_atom": 0.51, "unenhanced_sommerfeld_coefficient_mJ_per_K2_per_mol_of_atoms": 1.19, "density_g_per_cm3": 7.2, "volume_Å3_per_atom": 14.72, "magnetic_order": "antiferromagnetic", "kind_of_order_is_decided_in_this_method": true, "net_moment_μB_per_formula_unit": 0.0, "dimensions_of_bonding": 3, "is_polar": false, "nearest_neighbours_Å": {"Ga–Ga": 2.67, "V–V": 2.7, "Nb–V": 2.74}, "neighbours": {"Nb": "4 V (2 at 2.74 and 2 at 2.76 Å) and 8 Ga (4 at 2.78 and 4 at 2.79 Å) [cuboctahedron]", "V1": "2 V at 2.70 Å, 8 Ga (4 at 2.74 and 4 at 2.78 Å) and 2 Nb at 2.74 Å [cuboctahedron]", "V2": "3 V (1 at 2.71 and 2 at 2.74 Å), 8 Ga at 2.72 to 2.81 Å and 1 Nb at 2.76 Å [cuboctahedron]", "V3": "4 V (1 at 2.70, 2 at 2.74 and 1 at 2.83 Å) and 8 Ga (2 at 2.72, 4 at 2.73 and 2 at 2.77 Å) [cuboctahedron]", "Ga1": "4 Ga (1 at 2.67, 2 at 2.75 and 1 at 2.82 Å), 6 V (2 at 2.73, 2 at 2.74 and 2 at 2.76 Å) and 2 Nb at 2.78 Å [cuboctahedron]", "Ga2": "4 Ga (2 at 2.71, 1 at 2.75 and 1 at 2.77 Å), 7 V at 2.72 to 2.81 Å and 1 Nb at 2.79 Å [cuboctahedron]"}, "lowest_mixture_of_other_formulas": [{"formula": "VGa", "space_group": "P4/mmm", "share_of_atoms": 0.796, "formation_energy_eV_per_atom": -0.301, "structure_is_by_analogy": true}, {"formula": "Nb3Ga2", "space_group": "P4/mbm", "share_of_atoms": 0.139, "formation_energy_eV_per_atom": -0.449, "structure_is_from": "the Materials Project"}, {"formula": "V2Ga5", "space_group": "P4/mbm", "share_of_atoms": 0.065, "formation_energy_eV_per_atom": -0.305, "structure_is_from": "the Materials Project"}], "energy_above_that_mixture_meV_per_atom": 42}, "run_times": {"relaxation_and_ground_state": ["The learned potential PET-OMat, first guess at the structure, which DFT may not use (12 atoms): 7 s on 4 vCPUs (Intel Xeon).", "r²SCAN single point (12 atoms, 60 k-points, spin-polarised): 1.7 min on 4 vCPUs (Intel Xeon).", "r²SCAN single point, 15 runs (spin-polarised, light settings): from 53 s to 7.3 min (both of those: 24 atoms, 96 k-points) on 16 vCPUs, summing to 35 min.", "r²SCAN relaxation, 3 runs (spin-polarised): from 35 s (12 atoms, 240 k-points, 5 steps) to 57 s (24 atoms, 120 k-points, 6 steps) on 16 vCPUs (Intel Xeon), summing to 2.3 min.", "r²SCAN single point (12 atoms, 200 k-points, light settings): 14 s on 4 vCPUs (Intel Xeon).", "r²SCAN single point, 31 runs (spin-polarised): from 7 s (12 atoms, 192 k-points, light settings) to 2.8 min (24 atoms, 96 k-points, light settings) on 16 vCPUs, summing to 18 min.", "r²SCAN single point with band energies (24 atoms, 270 k-points, bands at 199 k-points, spin-polarised): 2.7 min on 16 vCPUs (Intel Xeon).", "Together these used 16 vCPU-hours."]}}